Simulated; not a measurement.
{"formula": "Sr2Pt3AgSb4", "space_group": "P-4m2", "property": "optical response and colour of a metal", "method": {"name": "r²SCAN", "program": "dft", "known_error": "In our tests on 21 metals, its reflectance near 633 nm missed the measured one by 4 percentage points in the median, but by 19 to 28 in copper, TiN and AuAl₂, and in an earlier test by 38 in VN."}, "notes": ["The spectrum is that of independent particles, without local fields or spin–orbit coupling. The free electrons' damping isn't calculated, but taken as 0.1 eV. The transitions between bands are smeared by 0.1 eV, and their lifetimes, which would smooth peaks and dips, are left out.", "A reflectance is a flat surface's at normal incidence, and the colour is that of its mirror reflection in daylight. They and ε are means over polarisations. The film is free-standing and has that mean ε, and the sunlight is AM1.5G. The sphere is far smaller than the wavelength, and a value for a range is a mean over photon energy. The dip is the lowest clear local minimum from 390 to 750 nm, and its place is only rough.", "The lowest plasmon is taken as the first energy at which ε₁ rises through zero with an ε₂ under 2, or under 5 if that zero is sharp. The strongest peak of energy loss can lie far higher. Over 8 eV ε₁ often grazes zero, so the plasmon can be many eV wide, and another zero could have counted. Its energy hasn't been tested against measurement."], "structure": {"cell": {"a": 4.691, "c": 10.862}, "sites": [["Sr", "2g", 0, 0.5, 0.2438], ["Pt", "1a", 0, 0, 0], ["Pt", "2g", 0, 0.5, 0.621], ["Ag", "1b", 0.5, 0.5, 0], ["Sb", "1c", 0.5, 0.5, 0.5], ["Sb", "1d", 0, 0, 0.5], ["Sb", "2g", 0, 0.5, 0.8641]], "relaxed_in": "r²SCAN", "starting_structure": "a calculated one from the Alexandria database"}, "values": {"unscreened_plasma_energy_of_free_electrons_eV": 4.05, "least_unscreened_plasma_energy_over_polarisations_eV": 3.24, "polarisation_of_plasmon_and_onset": "across c", "lowest_plasmon_eV": 13.5, "interband_onset_eV": null, "reflectance_percent": {"450 nm": 37, "550 nm": 36, "633 nm": 49, "650 nm": 52}, "permittivity_at_633_nm": {"ε1": -3.2, "ε2": 8.2}, "dip_in_reflectance": {"wavelength_nm": 510, "reflectance_percent": 34}, "interband_ε2": {"0.5 eV": 46, "0.75 eV": 36, "1 eV": 31, "1.25 eV": 23, "1.5 eV": 17, "2 eV": 7.7, "3 eV": 10, "5 eV": 7.3}, "plasmonic_quality_−ε1/ε2_at_633_nm": 0.39, "colour_CIELAB": {"L*": 68, "a*": 10, "b*": 1, "C*": 10}, "sunlight_absorbed_by_an_opaque_piece_percent": 44, "daylight_through_a_10_nm_film_percent": 47, "width_of_hyperbolic_range_eV": 0.0, "absorption_of_a_small_sphere_in_water_um2_per_um3": {"400 to 700 nm": 22, "700 to 1350 nm": 7.0}, "mean_interband_ε2_from_800_to_2500_nm": 30}, "ground_state": {"method": "r²SCAN", "program": "dft", "energy_above_hull_meV_per_atom": 34, "magnetic_order": "none"}, "notes_on_the_results": {"notes": ["The free electrons' plasma energy is 4.05 eV (4.4 across c and 3.2 along c). The plasmon is given for light polarised across c, where the crystal conducts best. That polarisation's ε₁ first rises through zero at 2.15 eV, but with an ε₂ of 8.2 that is too damped to count as a plasmon. The lowest zero that is sharp, or has little loss, is the plasmon at 13.50 eV.", "Up to 8 eV, the mean ε₂ of the transitions between bands has a local peak of 11 at 3.0 eV. For light polarised across c, the ε₂ of the transitions between bands is already over 1 at 0.3 eV, the lowest energy that is looked at, so no onset is given. A clear window, in which it stays under 1 just above the plasmon, is looked for only where the plasmon lies under 5 eV.", "Between 0.5 and 5 eV, a small sphere of it in water absorbs with its most prominent peak at 2.04 eV, where its cross-section for each volume is 27 μm² per μm³ and ε is −1.9 + 7.2i for the polarisation that absorbs most. By 5 eV that cross-section has risen further, to 56. The sphere's plasmon needs ε₁ near −3.5 and a small ε₂.", "From 5.21 eV to 5.85 eV, ε₁ is negative for one polarisation and positive for another, and that is the widest of several such stretches. But to count as hyperbolic it has to be larger in size than ε₂ in both, and no such range is 0.05 eV wide. Within that stretch it comes nearest at 5.65 eV, where ε is 1.2 + 7.7i across c and −1.1 + 7.0i along c."]}, "run_times": {"this_property": ["r²SCAN single point with independent-particle optics (10 atoms, 256 k-points, 128-point k-mesh for the optics, 170 bands, k·p interpolation between the k-points): 2.6 min on 4 vCPUs (AMD EPYC)."]}}